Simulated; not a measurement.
{"formula": "HfGeO4", "space_group": "I4_1/a", "property": "point defect", "of": {"defect": "O vacancy"}, "method": {"name": "HSE06 supercell at one k-point, with the atoms relaxed from where r²SCAN left them after a search in PBEsol, and corrected for its size, with r²SCAN's changes of energy in a larger supercell of 192 atoms", "program": "VASP 6.6.1, with our DFT code for the band gap and the permittivities, and pydefect 0.10.1 for the correction", "known_error": "Seven anion vacancies' levels were 0.5 eV from measured ones on average; those tests had no larger supercell and no relaxation in the hybrid."}, "notes": ["Charges from +2 to 0 were calculated, in a supercell of 96 atoms whose images lie 9.7 Å apart. There, at one mean-value k-point, away from Γ, VASP relaxed seven defect structures with PBEsol, and then, with r²SCAN, the best at each charge that the defect held. A relaxation stops, often at its first step in the second functional, once it is predicted to gain under 4 meV more in the first or 8 meV in the second, and that gain is counted. One that runs out of steps may have up to 50 meV left. The size correction (after Kumagai and Oba) uses a static permittivity of 13.9 to 17.3 by axis.", "The remaining notes are on the crystal's structure and ground state.", "The gap in r²SCAN is typically 20 to 30% too narrow, by our tests."], "caution": "Some of these results are doubtful; see the notes after them.", "structure": {"origin_choice": 2, "cell": {"a": 4.854, "c": 10.52}, "sites": [["Hf", "4a", 0, 0.25, 0.125], ["Ge", "4b", 0, 0.25, 0.625], ["O", "16f", 0.1725, 0.0183, 0.2933]], "relaxed_in": "r²SCAN", "starting_structure": "a measured one from the Crystallography Open Database"}, "values": {"host_band_gap_eV": 6.24, "stable_charges": [2, 0], "further_charges_may_be_stable": true, "transition_levels": [{"charges": "+2/0", "above_valence_band_eV": 2.9, "below_conduction_band_eV": 3.34}]}, "ground_state": {"method": "r²SCAN", "program": "our DFT code", "energy_above_hull_meV_per_atom": 0, "magnetic_order": "none"}, "notes_on_the_results": {"notes": ["VASP then relaxed the perfect cell and three of the defect's structures in HSE06, on the same lattice. The perfect cell's atoms hardly moved. The valence-band top is the perfect cell's highest level, moved by r²SCAN's step from its k-point to the true top. The gap of 6.24 eV is HSE06's by our DFT code on r²SCAN's structure, plus the 0.03 eV by which relaxing widened it at the cell's k-point. These values leave out spin–orbit coupling, which hardly changes the ground state's gap.", "With r²SCAN, VASP also relaxed the states that are stable or nearly so in a larger supercell, of 192 atoms whose images lie 13.7 Å apart, and corrected them likewise. That changed their energies by +0.08 eV at +2, +0.01 eV at +1 and +0.01 eV at 0. HSE06 wasn't run in that cell, and its energies at those charges are given the same changes.", "As the Fermi level rises through the gap, the defect's charge goes from +2 to 0. (+2/0) lies 2.90 eV above the valence-band top and 3.34 eV below the conduction-band bottom. It takes more than one electron at once (negative U), and there the charge +1 lies 0.45 eV higher. No negative state was found to be stable in the gap.", "Counting from the valence-band top, the study from r²SCAN's energies, in HSE06's gap of 6.21 eV on r²SCAN's structure, has (+2/0) at 2.79 eV.", "At a charge of +2, its nearest Ge (at first 1.77 Å away) moves about 0.75 Å outwards, and its nearest Hf (at first 2.13 Å away) moves about 0.2 Å outwards. At a charge of 0, its nearest Ge (at first 1.77 Å away) moves about 0.3 Å inwards, and its nearest Hf (at first 2.13 Å away) moves about 0.1 Å outwards.", "The defect's own relaxation in HSE06 gained 0.01 eV at +2, 0.02 eV at +1 and 0.01 eV at 0.", "The following capture's numbers are only for information, and aren't settled, since one of its two states isn't counted as stable. At a charge of +1 the defect can capture a hole from the valence-band top, which frees 3.35 eV. The atoms then move, by 7.6 amu^½ Å in mass-weighted distance, and give 2.54 eV to phonons, so the emission peaks at 0.82 eV. Of that relaxation, 0.41 eV is the correction for the cell's size, mostly for the ions' polarisation beyond it. The motion and its forces are only those within the cell. By the forces that set off that motion, the phonons' mean energy is 37 meV, and so the Huang–Rhys factor is 69. That makes the band 0.72 eV wide at half its height in the cold, and 0.92 eV at 300 K. The two states' parabolas cross 0.07 eV up, which is the classical barrier to capture without light. Any error in HSE06's gap passes into these energies. This capture is at the level (+2/+1), 3.35 eV above the valence-band top and 2.89 eV below the conduction-band bottom. That isn't among the levels above, since the state at a charge of +1 misses being stable by 0.45 eV where it comes nearest. In that state, with one unpaired electron and 45% of the atoms' spin on one Ge, its nearest Ge (at first 1.77 Å away) moves by under 0.05 Å on average, and its nearest Hf (at first 2.13 Å away) moves about 0.2 Å outwards.", "No run was made at a negative charge, since the search stops where PBEsol shows no level of the defect's own for more electrons, so such a state isn't ruled out.", "HSE06 often makes so wide a gap too narrow, by a few tenths of an eV or, in the widest, by over 2 eV, so levels may lie further from one edge or both than is given, and one just inside the true gap may be missed."]}, "run_times": {"this_property": ["Our DFT code, r²SCAN single point (12 atoms, 75 k-points): 5 s on 4 vCPUs (Intel Xeon 6975P-C).", "Our DFT code, HSE06 single point with band energies (12 atoms, 4×4×4 k-mesh, bands at 2 k-points): 31 s on 16 vCPUs (AMD EPYC).", "Our DFT code, r²SCAN single point with band energies (12 atoms, 147 k-points, bands at 4 k-points): 5 s on 4 vCPUs (Intel Xeon 6975P-C).", "Our DFT code, r²SCAN DFPT Γ-point phonons, permittivity and Born charges with their ground state (12 atoms, 75 k-points, further k-points of its own for the field's response): 48 s on 4 vCPUs (Intel Xeon 6975P-C).", "pydefect, finite-size charge corrections, 12 runs: 2 to 3 s each on 4 vCPUs, summing to 27 s.", "Its runs, timed or not, include those on the perfect crystal, and the semilocal search for the defect's structures."]}}